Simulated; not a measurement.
{"formula": "CePS", "space_group": "Pnma", "property": "electric field gradients and quadrupole couplings", "method": {"name": "r²SCAN", "program": "dft", "known_error": "In our tests on 74 crystals, none a known magnet or with a U, 83 quadrupole couplings lay typically 10% from the measured ones, but small ones can be far off, and in four salts with nearly degenerate d orbitals Fe's Mössbauer splittings were mostly 1.6 to 3 times too large."}, "notes": ["The gradients are for atoms at rest. Vzz is the tensor's principal value of largest size. A coupling is the size of eQVzz/h, for the isotope's tabulated quadrupole moment Q (Stone, IAEA, INDC(NDS)-0833, 2021). A site's number counts its element's sites in the structure's order.", "Spin–orbit coupling is left out, which can move the gradients at and beside Ce. In our tests it moved some heavy elements' by next to nothing, and Bi's in Bi₂Se₃ by over half.", "The gradients are those of the magnetic state, whose order, uneven filling of the orbitals or slight distortion can give a site a gradient or an asymmetry that the structure's symmetry forbids. Where it makes a site's atoms differ, the largest is given. An NQR line leaves out the hyperfine field of that order, which would split it.", "The remaining notes are on the crystal's structure and ground state.", "r²SCAN leaves the 4f electron of trivalent Ce at the Fermi level, which can make an insulator a metal. A partly filled 4f shell has several states in r²SCAN, and a calculation can end in one that is up to 0.1 eV per atom above the lowest.", "r²SCAN can give a metal moments that are too large, or that the real one lacks, and can choose the wrong order."], "caution": "Some of these results are doubtful; see the notes after them.", "values": {"sites": {"Ce1": {"Vzz_1e21_V_per_m2": null}, "Ce2": {"Vzz_1e21_V_per_m2": null}, "P": {"Vzz_1e21_V_per_m2": -11.1, "asymmetry": 0.66}, "S1": {"Vzz_1e21_V_per_m2": 1.49, "asymmetry": 0.88, "Vzz_axis": "at 89° to its shortest bond (to Ce)", "isotope": "33S", "quadrupole_coupling_size_MHz": 2.51, "highest_NQR_line_MHz": 1.41}, "S2": {"Vzz_1e21_V_per_m2": -1.43, "asymmetry": 0.06, "Vzz_axis": "towards a neighbouring Ce", "isotope": "33S", "quadrupole_coupling_size_MHz": 2.39, "highest_NQR_line_MHz": 1.2}}}, "structure": {"cell": {"a": 5.634, "b": 5.562, "c": 17.093}, "sites": [["Ce", "4c", 0.016, 0.25, 0.1372], ["Ce", "4c", 0.4821, 0.25, 0.8515], ["P", "8d", 0.1922, 0.0471, 0.5027], ["S", "4c", 0.0133, 0.25, 0.3118], ["S", "4c", 0.4865, 0.25, 0.6805]], "relaxed_in": "r²SCAN", "starting_structure": "a calculated one from the Materials Project"}, "ground_state": {"method": "r²SCAN", "program": "dft", "energy_above_hull_meV_per_atom": 0, "magnetic_order": "ferromagnetic", "kind_of_order_is_decided_in_this_method": false}, "notes_on_the_results": {"notes": ["In 10²¹ V/m², Vzz comes out as +6.23 (asymmetry 0.52) at Ce1 and +5.41 (asymmetry 0.31) at Ce2. That isn't given as a value, since the f shell may be partly filled, and this calculation can't be relied on for which of its orbitals are filled.", "By Löwdin's projections, S1's p orbital along the axis of Vzz holds 1.54 electrons, and the two across it 1.57 each on average; S2's p orbital along the axis of Vzz holds 1.59 electrons, and the two across it 1.54 each on average. These counts move charge from anions to cations, so they compare only between sites with like neighbours, and to about 0.03 electron. In our tests an imbalance of under 0.2 electron followed the gradient poorly.", "At P, a coarser mesh of k-points may change the gradient by up to a quarter, or by 0.04 × 10²¹ V/m² where it is small.", "Where the asymmetry is near 1, Vzz's sign and axis say little.", "The remaining notes are on the crystal's structure and ground state.", "The magnetic order is undecided, since the lowest states are too close to rank with confidence.", "The ground state's bands, in r²SCAN, touch or overlap only slightly, and that functional can close a real gap."]}, "run_times": {"this_property": ["r²SCAN single point with electric field gradients, 2 runs (24 atoms, spin-polarised): 3.9 min (168 k-points) and 6.0 min (378 k-points) on 16 vCPUs (AMD EPYC).", "r²SCAN single point (24 atoms, 168 k-points, spin-polarised): 3.8 min on 16 vCPUs (AMD EPYC).", "Together these used 3.7 vCPU-hours."]}}